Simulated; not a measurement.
{"formula": "Ga9As8N", "space_group": "P1", "property": "relaxed structure and formation energy", "method": {"name": "r²SCAN", "program": "dft", "known_error": "On compounds other than oxides and halides in our tests, it missed measured formation enthalpies by 0.06 eV per atom and volumes by 1.6% on average. Its competing phases and elements may have used any of our builds. Put on one zero, their energies agreed within 0.13 meV per atom in nine of ten, but about one magnetic run in fifty ended in another state."}, "notes": ["A learned potential took the relaxation's first steps, and DFT finished it. No distortion of lower symmetry was looked for, except any that an order of spins or orbitals brings, so the crystal may be unstable against one.", "The hull is built from a list of measured and predicted phases of these elements, in the same method. Most of those were relaxed by a learned potential and then loosely by DFT, which in a few left the potential's cell as it was.", "A label such as Ga1 counts that element's sites, in the structure's order.", "The formation energy is relative to α-Ga, black As (not its usual form) and N₂ molecules.", "Our list of phases has no other structure of this formula, so none was compared."], "caution": "Some of these results are doubtful; see the notes after them.", "structure": {"cell": {"a": 8.738, "b": 9.577, "c": 15.166, "alpha": 102.21, "beta": 93.15, "gamma": 111.44}, "sites": [["Ga", "1a", 0, 0, 0], ["Ga", "1a", 0.0046, 0.6582, 0.8853], ["Ga", "1a", 0.0896, 0.2882, 0.7372], ["Ga", "1a", 0.1205, 0.9049, 0.5802], ["Ga", "1a", 0.1643, 0.5388, 0.4265], ["Ga", "1a", 0.1877, 0.1665, 0.278], ["Ga", "1a", 0.2261, 0.8054, 0.1299], ["Ga", "1a", 0.2573, 0.0235, 0.8476], ["Ga", "1a", 0.294, 0.4327, 0.9996], ["Ga", "1a", 0.3456, 0.682, 0.6967], ["Ga", "1a", 0.3835, 0.311, 0.5454], ["Ga", "1a", 0.4175, 0.9386, 0.3897], ["Ga", "1a", 0.4638, 0.5593, 0.2158], ["Ga", "1a", 0.4854, 0.2445, 0.0929], ["Ga", "1a", 0.5207, 0.8473, 0.9508], ["Ga", "1a", 0.591, 0.4618, 0.8207], ["Ga", "1a", 0.6028, 0.0892, 0.6613], ["Ga", "1a", 0.6372, 0.7217, 0.506], ["Ga", "1a", 0.6751, 0.3519, 0.3544], ["Ga", "1a", 0.708, 0.9842, 0.2006], ["Ga", "1a", 0.7164, 0.5787, 0.044], ["Ga", "1a", 0.7902, 0.2898, 0.9124], ["Ga", "1a", 0.8506, 0.8737, 0.7852], ["Ga", "1a", 0.8656, 0.5009, 0.6165], ["Ga", "1a", 0.8986, 0.1303, 0.4706], ["Ga", "1a", 0.9281, 0.7557, 0.3127], ["Ga", "1a", 0.9719, 0.387, 0.1681], ["As", "1a", 0.0083, 0.2695, 0.017], ["As", "1a", 0.0762, 0.5372, 0.7386], ["As", "1a", 0.1216, 0.1606, 0.5854], ["As", "1a", 0.1532, 0.7872, 0.4273], ["As", "1a", 0.2053, 0.4217, 0.2744], ["As", "1a", 0.2256, 0.0581, 0.1243], ["As", "1a", 0.2558, 0.6754, 0.9831], ["As", "1a", 0.3109, 0.2982, 0.8475], ["As", "1a", 0.3348, 0.9309, 0.6985], ["As", "1a", 0.3773, 0.5612, 0.5443], ["As", "1a", 0.4137, 0.1907, 0.3911], ["As", "1a", 0.4494, 0.8161, 0.2366], ["As", "1a", 0.5229, 0.1032, 0.9482], ["As", "1a", 0.574, 0.7101, 0.8096], ["As", "1a", 0.6096, 0.3445, 0.662], ["As", "1a", 0.6349, 0.9725, 0.508], ["As", "1a", 0.6669, 0.5995, 0.35], ["As", "1a", 0.703, 0.238, 0.2014], ["As", "1a", 0.7428, 0.8476, 0.0523], ["As", "1a", 0.8306, 0.1243, 0.7749], ["As", "1a", 0.8618, 0.7545, 0.6235], ["As", "1a", 0.9011, 0.3813, 0.4655], ["As", "1a", 0.9273, 0.0107, 0.3174], ["As", "1a", 0.957, 0.633, 0.1599], ["N", "1a", 0.0321, 0.8857, 0.8789], ["N", "1a", 0.4928, 0.4577, 0.0885], ["N", "1a", 0.7791, 0.4998, 0.917]], "relaxed_in": "r²SCAN", "before_relaxation": {"source": "a calculated one from the Open Quantum Materials Database", "space_group": "P1", "cell": {"a": 8.846, "b": 9.694, "c": 15.356, "alpha": 102.2, "beta": 93.14, "gamma": 111.45}, "sites": [["Ga", "1a", 0, 0, 0], ["Ga", "1a", 0.0044, 0.6584, 0.8858], ["Ga", "1a", 0.0913, 0.2892, 0.7379], ["Ga", "1a", 0.1219, 0.9053, 0.5804], ["Ga", "1a", 0.1661, 0.5393, 0.4266], ["Ga", "1a", 0.188, 0.1664, 0.2782], ["Ga", "1a", 0.2265, 0.8056, 0.1296], ["Ga", "1a", 0.2568, 0.0225, 0.8478], ["Ga", "1a", 0.2951, 0.4327, 0.9995], ["Ga", "1a", 0.3471, 0.6823, 0.697], ["Ga", "1a", 0.3857, 0.3108, 0.5457], ["Ga", "1a", 0.4186, 0.9382, 0.3898], ["Ga", "1a", 0.4651, 0.5592, 0.2154], ["Ga", "1a", 0.4855, 0.2445, 0.0926], ["Ga", "1a", 0.5211, 0.8481, 0.9513], ["Ga", "1a", 0.5921, 0.4619, 0.8208], ["Ga", "1a", 0.6046, 0.09, 0.6622], ["Ga", "1a", 0.6386, 0.722, 0.5063], ["Ga", "1a", 0.676, 0.3518, 0.3544], ["Ga", "1a", 0.7083, 0.9845, 0.2009], ["Ga", "1a", 0.7167, 0.5787, 0.044], ["Ga", "1a", 0.7913, 0.2908, 0.9126], ["Ga", "1a", 0.8513, 0.8735, 0.7856], ["Ga", "1a", 0.8682, 0.5015, 0.6164], ["Ga", "1a", 0.9001, 0.1303, 0.4712], ["Ga", "1a", 0.9286, 0.7551, 0.3124], ["Ga", "1a", 0.973, 0.3868, 0.1682], ["As", "1a", 0.0093, 0.2698, 0.0169], ["As", "1a", 0.0775, 0.538, 0.739], ["As", "1a", 0.1234, 0.1613, 0.5859], ["As", "1a", 0.1538, 0.7874, 0.4273], ["As", "1a", 0.2067, 0.4221, 0.2746], ["As", "1a", 0.2258, 0.0584, 0.1244], ["As", "1a", 0.2563, 0.6753, 0.983], ["As", "1a", 0.3123, 0.2977, 0.8476], ["As", "1a", 0.336, 0.9312, 0.6987], ["As", "1a", 0.3786, 0.5611, 0.5446], ["As", "1a", 0.4145, 0.1904, 0.3912], ["As", "1a", 0.4495, 0.8157, 0.2365], ["As", "1a", 0.5233, 0.1036, 0.9479], ["As", "1a", 0.5748, 0.7103, 0.8103], ["As", "1a", 0.6121, 0.3455, 0.6623], ["As", "1a", 0.6358, 0.9729, 0.5085], ["As", "1a", 0.6673, 0.5994, 0.3502], ["As", "1a", 0.7033, 0.2384, 0.2013], ["As", "1a", 0.7431, 0.8478, 0.0526], ["As", "1a", 0.8323, 0.1248, 0.7756], ["As", "1a", 0.8632, 0.7549, 0.6238], ["As", "1a", 0.9025, 0.3813, 0.4653], ["As", "1a", 0.9275, 0.0104, 0.3177], ["As", "1a", 0.9579, 0.6327, 0.1597], ["N", "1a", 0.0322, 0.8858, 0.8793], ["N", "1a", 0.4933, 0.4575, 0.0884], ["N", "1a", 0.7794, 0.4999, 0.9171]]}}, "values": {"formation_energy_eV_per_atom": -0.391, "energy_above_hull_meV_per_atom": 85, "cohesive_energy_eV_per_atom": 3.35, "band_gap_eV": 0.33, "density_g_per_cm3": 5.41, "volume_Å3_per_atom": 21.15, "magnetic_order": "none", "dimensions_of_bonding": 3, "is_polar": true, "nearest_neighbours_Å": {"Ga–N": 2.01, "Ga–As": 2.39}, "neighbours": {"Ga1, Ga8, Ga9, Ga13, Ga14, Ga16, Ga22 and Ga23": "1 N at 2.01 to 2.08 Å and 3 As at 2.43 to 2.54 Å [GaNAs₃, with angles of 91 to 124°]", "Ga2 and Ga21": "2 N at 2.09 to 2.15 Å (121 to 123° apart) and 2 As at 2.48 to 2.51 Å [GaN₂As₂, with angles of 95 to 123°]", "Ga3, Ga4, Ga5, Ga6, Ga7, Ga10, Ga11, Ga12, Ga15, Ga17, Ga18, Ga19, Ga20, Ga24, Ga25, Ga26 and Ga27": "4 As at 2.39 to 2.48 Å [GaAs₄ tetrahedron, angles 98 to 116°]", "As1, As7, As8, As13, As20 and As24": "4 Ga at 2.39 to 2.54 Å", "As2, As3, As5, As6, As9, As11, As12, As14, As15, As17, As18, As19, As21 and As23": "4 Ga at 2.40 to 2.51 Å", "As4, As10, As16 and As22": "4 Ga at 2.40 to 2.44 Å", "N1, N2 and N3": "4 Ga at 2.01 to 2.15 Å"}, "shortest_distances_of_other_pairs_Å": {"Ga–Ga": 3.24}, "lowest_mixture_of_other_formulas": [{"formula": "GaAs", "space_group": "F-43m", "share_of_atoms": 0.889, "formation_energy_eV_per_atom": -0.454, "structure_is_from": "the Materials Project"}, {"formula": "GaN", "space_group": "P6_3mc", "share_of_atoms": 0.111, "formation_energy_eV_per_atom": -0.653, "structure_is_from": "the Materials Project"}], "energy_above_that_mixture_meV_per_atom": 85}, "notes_on_the_results": {"notes": ["Through its 2 to 4 As and 0 to 2 N, each Ga shares corners with 12 Ga (Ga–N/As–Ga 100 to 121°).", "No moments survive from a start with parallel spins.", "Whether the band gap is direct is left open, since the calculated cell is nearly 27 copies of a smaller one, whose bands it folds together.", "In r²SCAN, a gap as narrow as this crystal's is often half the real one, or less."]}, "run_times": {"relaxation_and_ground_state": ["The learned potential PET-MAD, first guess at the structure, which DFT may not use (54 atoms): 22 s on 4 vCPUs (AMD EPYC).", "r²SCAN single point, 2 runs (54 atoms): 5 s (12 k-points, spin-polarised) and 6 s (48 k-points) on one H100 GPU.", "r²SCAN single point, 2 runs (54 atoms, 18 k-points, light settings): 79 s and 3.0 min (spin-polarised) on 4 vCPUs (Intel Xeon 6975P-C).", "r²SCAN relaxation (54 atoms, 18 k-points, 4 steps): 5 s on one H100 GPU.", "r²SCAN single point with band energies (54 atoms, 24 k-points, bands at 90 k-points): 9 s on one H100 GPU.", "r²SCAN single point with band energies (54 atoms, 24 k-points, bands at 14 k-points): 6.8 min on 4 vCPUs (Intel Xeon Platinum 8488C).", "Together these used 46 vCPU-minutes and 24 s of an H100."]}}